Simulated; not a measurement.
{"formula": "Ca3Al2Si3O12", "space_group": "Ia-3d", "property": "point defect", "of": {"defect": "Al on Si's site"}, "method": {"name": "HSE06 supercell at one k-point, with the atoms held where r²SCAN left them after a search in PBEsol, and corrected for its size", "program": "VASP 6.6.1, with our DFT code for the band gap and the permittivities, and pydefect 0.10.1 for the correction", "known_error": "This sort of defect wasn't checked systematically, but donors' levels deeper than 0.1 eV were 0.3 eV from measured ones on average, and anion vacancies' 0.5 eV; it binds localised holes less deeply than our study in r²SCAN, by up to 2 eV in the widest gaps."}, "notes": ["Charges from +1 to −1 were calculated, in a supercell of 80 atoms whose images lie 10.3 Å apart. There, at one mean-value k-point, away from Γ, VASP relaxed eleven defect structures with PBEsol, and then, with r²SCAN, the best at each charge that the defect held. A relaxation stops, often at its first step in the second functional, once it is predicted to gain under 4 meV more in the first or 8 meV in the second, and that gain is counted. One that runs out of steps may have up to 50 meV left. The size correction (after Kumagai and Oba) uses a static permittivity of 8.6.", "Only the nearest neighbours are listed, so longer bonds may be left out.", "The remaining notes are on the crystal's structure and ground state.", "The gap in r²SCAN is typically 20 to 30% too narrow, by our tests."], "caution": "Some of these results are doubtful; see the notes after them.", "values": {"host_band_gap_eV": 7.07, "stable_charges": [0, -1], "further_charges_may_be_stable": true, "transition_levels": [{"charges": "0/-1", "above_valence_band_eV": 0.96, "below_conduction_band_eV": 6.1}]}, "structure": {"cell": {"a": 11.846}, "sites": [["Ca", "24c", 0.125, 0, 0.25], ["Al", "16a", 0, 0, 0], ["Si", "24d", 0.375, 0, 0.25], ["O", "96h", 0.0383, 0.0451, 0.6512]], "relaxed_in": "r²SCAN", "starting_structure": "a measured one from the Crystallography Open Database"}, "ground_state": {"method": "r²SCAN", "program": "our DFT code", "energy_above_hull_meV_per_atom": 0, "magnetic_order": "none"}, "notes_on_the_results": {"notes": ["VASP then ran HSE06 on two of the defect's structures and on the perfect cell, with the atoms held. Those are the states that were stable in r²SCAN or might become so, and the hybrid hasn't tested any other charge. The valence-band top is the perfect cell's highest level, moved by r²SCAN's step from its k-point to the true top, and the gap of 7.1 eV is HSE06's by our DFT code.", "As the Fermi level rises through the gap, the defect's charge goes from 0 to −1. (0/−1) lies 0.96 eV above the valence-band top and 6.10 eV below the conduction-band bottom. No positive state was found to be stable in the gap (but no starting structure put a second hole into the first one's distortion).", "Counting from the valence-band top, the study from r²SCAN's energies, in the same gap, has (0/−1) at 1.74 eV. That study's energy at a charge of 0 isn't plain r²SCAN's, whose self-interaction tends to spread a carrier. The trapped hole's energy is taken from its orbital, as calculated in the same structure without that carrier.", "At a charge of −1, it has 4 O at 1.76 Å, where Si had 4 O at 1.65 Å. At a charge of 0, with one unpaired electron and 72% of the atoms' spin on one O, it has 4 O at 1.74 to 1.84 Å, where Si had 4 O at 1.65 Å.", "With self-interaction taken out, the study in r²SCAN traps a hole 1.74 eV from the valence-band top, at a charge of 0. Methods can differ by half an eV or more on such a carrier, even on one structure.", "HSE06 often makes so wide a gap too narrow, by a few tenths of an eV or, in the widest, by over 2 eV, so levels may lie further from one edge or both than is given, and one just inside the true gap may be missed."]}, "run_times": {"this_property": ["Our DFT code, r²SCAN single point (80 atoms, 3×3×3 k-mesh): 8 s on 16 vCPUs (AMD EPYC).", "Our DFT code, HSE06 single point (80 atoms, 2×2×2 k-mesh): 2.9 min on 16 vCPUs (AMD EPYC).", "Our DFT code, r²SCAN single point with band energies (80 atoms, 3×3×3 k-mesh, bands at 4 k-points): 12 s on 16 vCPUs (AMD EPYC).", "Our DFT code, r²SCAN DFPT Γ-point phonons, permittivity and Born charges with their ground state (80 atoms, 3×3×3 k-mesh, further k-points of its own for the field's response): 9.0 min on 16 vCPUs (Intel Xeon).", "pydefect, finite-size charge corrections, 17 runs: 2 to 4 s each on 4 vCPUs, summing to 43 s.", "Its runs, timed or not, include those on the perfect crystal, and the semilocal search for the defect's structures."]}}